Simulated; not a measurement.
{"formula": "BaPd2F6", "space_group": "I4/mmm", "property": "relaxed structure and formation energy", "method": {"name": "r²SCAN", "program": "dft", "known_error": "On oxides and halides in our tests, it missed measured formation enthalpies by 0.07 eV per atom and volumes by 1% on average. Its competing phases and elements may have used any of our builds. Put on one zero, their energies agreed within 0.13 meV per atom in nine of ten, but about one magnetic run in fifty ended in another state."}, "notes": ["A learned potential took the relaxation's first steps, and DFT finished it. No distortion of lower symmetry was looked for, except any that an order of spins or orbitals brings, so the crystal may be unstable against one.", "The hull is built from a list of measured and predicted phases of these elements, in the same method. Most of those were relaxed by a learned potential and then loosely by DFT, which in a few left the potential's cell as it was.", "In our tests the cohesive energies of 22 transition metals missed by 0.4 eV per atom on average, and a compound carries its elements' errors in proportion.", "A label such as F1 counts that element's sites, in the structure's order.", "The formation energy is relative to bcc Ba, fcc Pd (ferromagnetic in r²SCAN, unlike the real metal; the moments lower that metal by about 10 meV per Pd atom) and F₂ molecules.", "Our list of phases has no other structure of this formula, so none was compared.", "Its gap is called direct or indirect in the zone of the magnetic cell, which is twice as large as the crystal's primitive cell and folds its bands.", "r²SCAN can choose the wrong magnetic order, or give one to a crystal that really has none."], "caution": "Some of these results are doubtful; see the notes after them.", "structure": {"cell": {"a": 4.531, "c": 13.973}, "sites": [["Ba", "2a", 0, 0, 0], ["Pd", "4d", 0, 0.5, 0.25], ["F", "4e", 0, 0, 0.2457], ["F", "8g", 0, 0.5, 0.1035]], "relaxed_in": "r²SCAN", "before_relaxation": {"source": "a calculated one from the Alexandria database", "space_group": "I4/mmm", "cell": {"a": 4.65, "c": 13.696}, "sites": [["Ba", "2a", 0, 0, 0], ["Pd", "4d", 0, 0.5, 0.25], ["F", "4e", 0, 0, 0.245], ["F", "8g", 0, 0.5, 0.1036]]}}, "values": {"formation_energy_eV_per_atom": -2.278, "energy_above_hull_meV_per_atom": 72, "cohesive_energy_eV_per_atom": 4.0, "band_gap_eV": 0.77, "gap_is_direct": true, "least_direct_gap_eV": 0.77, "density_g_per_cm3": 5.37, "volume_Å3_per_atom": 15.94, "magnetic_order": "antiferromagnetic", "kind_of_order_is_decided_in_this_method": true, "net_moment_μB_per_formula_unit": 0.0, "dimensions_of_bonding": 3, "is_polar": false, "nearest_neighbours_Å": {"Pd–F": 2.05, "Ba–F": 2.69}, "neighbours": {"Ba": "8 F at 2.69 Å [BaF₈ cube; 2 more F at 3.43 Å]", "Pd": "6 F (2 at 2.05 and 4 at 2.27 Å)", "F1": "4 Pd at 2.27 Å", "F2": "1 Pd at 2.05 Å and 2 Ba at 2.69 Å"}, "shortest_distances_of_other_pairs_Å": {"Pd–Pd": 3.2}, "lowest_mixture_of_other_formulas": [{"formula": "BaPdF4", "space_group": "I4/mcm", "share_of_atoms": 0.667, "formation_energy_eV_per_atom": -2.82, "structure_is_from": "the Materials Project"}, {"formula": "PdF2", "space_group": "Pa-3", "share_of_atoms": 0.333, "formation_energy_eV_per_atom": -1.412, "structure_is_from": "the Materials Project"}], "energy_above_that_mixture_meV_per_atom": 72}, "notes_on_the_results": {"notes": ["Through its 8 F, Ba shares edges with 4 Ba, and corners with 8 Pd. Through its 6 F, Pd shares edges with 4 Pd, and corners with 4 Ba and 4 Pd (Pd–F–Pd 177°).", "The PdF₂ in the mixture lies 2 meV per atom below its usual form, which is in space group P4_2/mnm (COD 2310524).", "Without a U, the gap in r²SCAN of a compound with moments on an open d shell can be several times too narrow."]}, "run_times": {"relaxation_and_ground_state": ["The learned potential PET-MAD, first guess at the structure, which DFT may not use (9 atoms): 9 s on 4 vCPUs (AMD EPYC).", "r²SCAN single point, 16 runs: from 7 s (9 atoms, 200 k-points, light settings) to 30 s (18 atoms, 100 k-points, spin-polarised, light settings) on 4 vCPUs (AMD EPYC), summing to 4.2 min.", "r²SCAN single point, 9 runs: from 9 s (18 atoms, 128 k-points, spin-polarised, light settings) to 36 s (36 atoms, 64 k-points, spin-polarised, light settings) on 16 vCPUs (AMD EPYC), summing to 2.2 min.", "r²SCAN relaxation (9 atoms, 256 k-points, 5 steps): 14 s on 4 vCPUs (AMD EPYC).", "r²SCAN relaxation, 6 runs: from 8 s (9 atoms, 800 k-points, 4 steps) to 18 s (18 atoms, 96 k-points, spin-polarised, 6 steps) on 16 vCPUs (AMD EPYC), summing to 78 s.", "r²SCAN single point, 2 runs (9 atoms, spin-polarised): 14 s (75 k-points) and 36 s (256 k-points) on 4 vCPUs (AMD EPYC).", "r²SCAN relaxation (9 atoms, 256 k-points, spin-polarised, 10 steps): 45 s on 16 vCPUs (AMD EPYC).", "r²SCAN single point with band energies, 3 runs (18 atoms, 144 k-points, spin-polarised): from 13 s (bands at 15 k-points) to 19 s (bands at 98 k-points) on 16 vCPUs (AMD EPYC), summing to 47 s.", "Together these used 1.7 vCPU-hours."]}}